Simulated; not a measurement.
{"what": "The passage of one V atom through monolayer 1T-SnS₂ with two S vacancies, one in each face and as close as they can be.", "series": ["Metals through monolayer 1T-SnS₂ with two S vacancies, one in each face and as close as they can be (the metal changes)", "V through openings in monolayer 1T-SnS₂ (the opening changes)", "V through sheets with two chalcogen vacancies, one in each face and as close as they can be (the sheet changes)"], "method": "Plane-wave PAW DFT in our DFT code, with a smooth cutoff about 390 eV, Gaussian smearing of 0.01 eV, a dipole correction and a search for lower electronic states at each minimum and top. Structures, and every value that names no other method, are from r²SCAN+rVV10 on Γ alone, at its own lattice constant. The values of HSE06+rVV10, rev-vdW-DF2, RPBE are single points at those structures, and not their own minima or saddles. HSE06's rVV10 has our DFT code's own fitted damping. RPBE has no dispersion. Each value under energies includes the change that r²SCAN+rVV10 gave on a Γ-centred 3×3 k-mesh. The periodic cell is neutral, with one guest, and the sheet free-standing, with no substrate, metal film or field. Energies are static, with no zero-point or thermal terms, and with collinear spin and no spin–orbit coupling.", "search": "The learned potential PET-MAD-S 1.6 proposed the structures: it dropped the atom on up to ten spots of each face (or of one, where they're alike) and put it at 16 random places in the sheet, all within 3.4 Å of the defect's middle, and relaxed 15 ways through, of which 3 had their minima relaxed in DFT. The minima and tops given here were then relaxed in r²SCAN+rVV10, with every atom free and the cell fixed, the tops by a climbing elastic band. The atom was also dropped into the widest channel in r²SCAN+rVV10 itself. The path is the lowest over all those hops, which may be joined through copies by symmetry. Hops that looked far lower than the highest weren't climbed. No path was tried on which the atom stays behind in place of one of the sheet's, so a lower route may exist. The landings and the path were chosen on the coarser k-mesh. In choosing the deepest minimum, one more within 0.15 eV of the lowest was also compared on the finer one.", "lab_check": "The barriers are unchecked, as we found no measured one for a metal's passage through a known opening. Against related measurements, mostly on supported sheets or bulk crystals, r²SCAN+rVV10 missed two of our marks. Taking a top under the free atom's energy plus 0.3 eV as passable, it gave 4 of 5 reported outcomes (3 of them inferred with DFT's help), but not the only one that was blocked, Au at bilayer silica. For K on graphene it gave a binding 46% (0.46 eV) stronger, and a height just over 7% lower, than those on graphite, against marks of 25% and 7%. It met our marks on 6 bond lengths in graphene's holes (1.2% off on average; 4 are EXAFS fits of N-doped carbon powders) and on adatoms' sites and magnetism (5 of 6 right, but not Co's site).", "known_errors": "The search can miss a lower path or minimum. A second one, with other random starts and twice the effort, moved 5 of 58 random cases' barriers by over 0.1 eV: one down by 0.4 eV (53%), and four up by 8 to 14%. Another learned potential led DFT to a barrier over 0.1 eV lower in 2 of 27 (by 4 to 5%), and to such a deeper minimum in 1 of 28 (by 7% of its binding). Cells about twice as large moved 10 barriers by 0.05 eV on average (1.5% of their mean, but 45% of the smallest), and their binding energies by up to 7%, though the cases that depend most on the k-mesh weren't among them. In 4 cases VASP, on the same structures, differed by up to 0.02 eV in the barrier (at most 8%) and up to 0.13 eV in the binding energy (29% of that one).", "definitions": "A minimum counts if the guest has pulled none of the sheet's atoms from its place and lies within 4.2 Å of the defect's axis, or else only where no other was found. A landing is the lowest such one that an atom dropped from that side relaxed into, which can lie within the sheet, or at which the proposed paths stopped at over 2.0 Å from the middle on that side, if the way from there has the same top. A barrier is the path's top over that landing, so it leaves out the energy to get away again afterwards. The binding energy is the free atom's and the empty sheet's, less that of the deepest minimum that counts, which needn't lie on the path. A height is over the sheet's middle plane, as that lies about the atom. The solid metal is bcc V. An atom is out of its place if it has lost over half of its bonds or, except at a landing, if the guest has taken its site. Such exchanges weren't searched for, and can lie much deeper.", "doubts": ["Some of these results are doubtful; see the notes after them."], "empty_sheet": {"cell": "Sn16S30", "unstrained_lattice_constant_A": 3.655, "faces_are_alike": true, "widest_straight_channel_radius_to_the_nuclei_A": 2.09, "cell_moment_muB": {"r²SCAN+rVV10": 0.0, "HSE06+rVV10": 0.0, "rev-vdW-DF2": 0.0, "RPBE": 0.0}, "highest_filled_and_lowest_empty_level_from_the_upper_vacuum_eV": {"r²SCAN+rVV10": [-6.17, -5.03], "HSE06+rVV10": [-6.42, -4.85]}, "about": "This is the lowest form that was found from starts near the plain cut. One whose atoms have hopped to other sites could be lower.", "largest_move_as_the_opening_relaxed_A": 0.64}, "free_atom_moment_muB": {"r²SCAN+rVV10": 5.0, "HSE06+rVV10": 5.0, "rev-vdW-DF2": 5.0, "RPBE": 5.0}, "outcome": "A trap lies on the path, out of which the atom has to climb about 1.7 eV in r²SCAN+rVV10, more than the barrier from above. In r²SCAN+rVV10 the cell's moment is 1 μB at the upper landing and 3 at the top, so the barrier assumes that the spin changes freely on the way.", "energies": {"barrier_from_above_eV": {"HSE06+rVV10": 0.96, "rev-vdW-DF2": 1.45, "RPBE": 1.31}, "binding_energy_eV": {"r²SCAN+rVV10": 5.32, "HSE06+rVV10": 4.93, "rev-vdW-DF2": 5.48, "RPBE": 4.76}, "top_over_the_free_atom_eV": {"r²SCAN+rVV10": -3.81, "HSE06+rVV10": -3.43, "rev-vdW-DF2": -4.08, "RPBE": -3.5}, "top_over_the_deepest_minimum_eV": {"r²SCAN+rVV10": 1.51, "HSE06+rVV10": 1.5, "rev-vdW-DF2": 1.4, "RPBE": 1.26}, "deepest_minimum_over_the_solid_metal_eV": {"r²SCAN+rVV10": -0.41}, "top_over_the_solid_metal_eV": {"r²SCAN+rVV10": 1.1}, "deepest_minimum_over_an_adatom_on_the_perfect_sheet_eV": {"r²SCAN+rVV10": -0.82, "HSE06+rVV10": -0.88, "rev-vdW-DF2": -0.43, "RPBE": -0.43}, "top_over_an_adatom_on_the_perfect_sheet_eV": {"r²SCAN+rVV10": 0.7, "HSE06+rVV10": 0.61, "rev-vdW-DF2": 0.97, "RPBE": 0.83}}, "landing_from_above": {"nearest_neighbours_A": {"S": [2.29, 2.35, 2.42, 2.48], "Sn": [2.9]}, "guest_hirshfeld_moment_muB": 1.94, "guest_bader_charge_e": 1.31, "sheet_bonds_opened": ["S–Sn from 2.63 to 4.82 Å"], "largest_move_of_a_sheet_atom_A": 1.95, "cell_moment_muB": {"r²SCAN+rVV10": 1.0, "HSE06+rVV10": 1.0, "rev-vdW-DF2": 1.0, "RPBE": 1.0}, "highest_filled_and_lowest_empty_level_from_the_upper_vacuum_eV": {"r²SCAN+rVV10": [-5.41, -5.15], "HSE06+rVV10": [-5.46, -4.99]}}, "deepest_minimum": {"height_A": 1.2, "nearest_neighbours_A": {"S": [2.26, 2.26], "Sn": [2.6, 2.7, 2.7]}, "guest_hirshfeld_moment_muB": 1.87, "guest_bader_charge_e": 1.17, "sheet_bonds_opened": ["S–Sn from 2.44 to 3.21 Å", "S–Sn from 2.51 to 3.21 Å"], "sheet_bonds_made": ["S–Sn from 2.97 to 2.53 Å"], "largest_move_of_a_sheet_atom_A": 1.0, "cell_moment_muB": {"r²SCAN+rVV10": 3.0, "HSE06+rVV10": 3.0, "rev-vdW-DF2": 3.0, "RPBE": 3.0}, "about_the_moments": "On the finer k-mesh r²SCAN+rVV10 gives the cell 1.0 μB, so these moments, and the splitting of any levels, come partly from the coarser one.", "highest_filled_and_lowest_empty_level_from_the_upper_vacuum_eV": {"r²SCAN+rVV10": [-5.72, -5.22], "HSE06+rVV10": [-5.9, -5.06]}}, "top_of_the_path": {"nearest_neighbours_A": {"S": [2.31, 2.64], "Sn": [2.75, 2.78, 2.82]}, "guest_hirshfeld_moment_muB": 2.59, "guest_bader_charge_e": 1.07, "sheet_bonds_opened": ["S–Sn from 2.74 to 4.10 Å"], "largest_move_of_a_sheet_atom_A": 2.04, "cell_moment_muB": {"r²SCAN+rVV10": 3.0, "HSE06+rVV10": 3.0, "rev-vdW-DF2": 3.0, "RPBE": 3.0}, "highest_filled_and_lowest_empty_level_from_the_upper_vacuum_eV": {"r²SCAN+rVV10": [-5.76, -4.93], "HSE06+rVV10": [-5.99, -4.74]}, "energy_of_bending_the_sheet_alone_eV": 2.1}, "lower_minimum_with_an_atom_of_the_sheet_out_of_its_place": {"under_the_deepest_that_counts_eV": 0.5, "height_A": -0.14, "from_the_axis_A": 1.84, "nearest_neighbours_A": {"S": [2.37, 2.38, 2.44, 2.46]}, "sheet_bonds_opened": ["S–Sn from 2.63 to 4.16 Å", "S–Sn from 2.58 to 5.53 Å", "S–Sn from 2.74 to 4.10 Å", "S–Sn from 2.51 to 4.42 Å", "S–Sn from 2.54 to 6.17 Å"], "sheet_bonds_made": ["S–Sn from 4.89 to 2.56 Å", "S–Sn from 2.97 to 2.47 Å", "S–Sn from 4.89 to 2.53 Å", "S–Sn from 6.53 to 2.57 Å"]}, "path": {"about": "From above to below, in r²SCAN+rVV10, without the finer mesh. Energies count from the landing from above, and the images' include the smearing's entropy.", "steps": [{"minimum_eV": 0.0, "height_A": 0.23, "nearest_neighbours_A": {"S": [2.29, 2.35, 2.42, 2.48], "Sn": [2.9]}}, {"hop": "climbed", "top_eV": 1.43, "images_height_A": [0.23, 0.22, 0.56, 0.92, 1.02, 1.49, 1.26, 1.2, 1.2], "images_eV": [0.0, -0.16, 0.54, 1.12, 1.25, 1.43, 0.81, 0.19, -0.03], "images_cell_moment_muB": [1.0, 3.0, 3.0, 3.0, 3.0, 3.0, 3.0, 3.0, 3.0], "its_dips_relaxed": [{"minimum_eV": -0.21, "height_A": 0.26, "nearest_neighbours_A": {"S": [2.36, 2.41, 2.43, 2.45], "Sn": [2.92]}}]}, {"minimum_eV": -0.03, "height_A": 1.2, "nearest_neighbours_A": {"S": [2.26, 2.26], "Sn": [2.6, 2.7, 2.7]}}, {"hop": "a copy of another by symmetry", "top_eV": 1.43, "images_height_A": [1.2, 1.19, 1.2, 1.31, 1.49, 1.03, 0.69, 0.29, 0.26], "images_eV": [-0.03, 0.03, 0.39, 1.1, 1.43, 1.26, 1.15, 0.18, -0.21], "images_cell_moment_muB": [3.0, 3.0, 3.0, 3.0, 3.0, 3.0, 3.0, 3.0, 3.0]}, {"minimum_eV": -0.21, "height_A": 0.26, "nearest_neighbours_A": {"S": [2.36, 2.41, 2.43, 2.45], "Sn": [2.92]}}, {"hop": "a copy of another by symmetry", "top_eV": 0.82, "images_height_A": [0.26, 0.22, 0.3, 0.35, 0.35, 0.37], "images_eV": [-0.21, 0.15, 0.82, 0.43, 0.01, -0.24], "images_cell_moment_muB": [3.0, 1.0, 1.0, 1.0, 1.0, 1.0]}, {"minimum_eV": -0.24, "height_A": 0.37, "nearest_neighbours_A": {"S": [2.24, 2.32, 2.35, 2.38, 2.51], "Sn": [3.1]}}, {"hop": "a copy of another by symmetry", "top_eV": 0.82, "images_height_A": [0.37, 0.36, 0.35, 0.3, 0.24, 0.16, 0.1, 0.29, 0.56], "images_eV": [-0.24, 0.09, 0.36, 0.82, 0.3, -0.03, -0.18, 0.19, 0.0], "images_cell_moment_muB": [1.0, 1.0, 1.0, 1.0, 1.0, 3.0, 3.0, 3.0, 3.0], "its_dips_relaxed": [{"minimum_eV": -0.18, "height_A": 0.08, "nearest_neighbours_A": {"S": [2.38, 2.41, 2.46, 2.54], "Sn": [2.93]}}]}, {"minimum_eV": 0.0, "height_A": 0.56, "nearest_neighbours_A": {"S": [2.37, 2.45, 2.46], "Sn": [2.9, 2.95, 3.0]}}, {"hop": "a copy of another by symmetry", "top_eV": 1.42, "images_height_A": [0.56, 0.63, 0.39, -0.31, -1.02, -0.98, -0.78, -1.14, -1.2], "images_eV": [0.0, 0.4, 0.86, 1.42, 1.37, 1.33, 1.31, 0.52, -0.03], "images_cell_moment_muB": [3.0, 3.0, 1.0, 1.0, 1.0, 1.0, 1.0, 3.0, 3.0]}, {"minimum_eV": -0.03, "height_A": -1.2, "nearest_neighbours_A": {"S": [2.26, 2.26], "Sn": [2.6, 2.7, 2.7]}}, {"hop": "a copy of another by symmetry", "top_eV": 1.43, "images_height_A": [-1.2, -1.2, -1.26, -1.49, -1.02, -0.92, -0.56, -0.22, -0.23], "images_eV": [-0.03, 0.19, 0.81, 1.43, 1.25, 1.12, 0.54, -0.16, 0.0], "images_cell_moment_muB": [3.0, 3.0, 3.0, 3.0, 3.0, 3.0, 3.0, 3.0, 1.0], "its_dips_relaxed": [{"minimum_eV": -0.21, "height_A": -0.26, "nearest_neighbours_A": {"S": [2.36, 2.41, 2.43, 2.45], "Sn": [2.92]}}]}, {"minimum_eV": 0.0, "height_A": -0.23, "nearest_neighbours_A": {"S": [2.29, 2.35, 2.42, 2.48], "Sn": [2.9]}}], "crosses_this_far_from_the_axis_A": 1.8, "higher_paths_tops_eV": [1.79, 1.86]}, "structures": {"about": "Cartesian positions in Å, from r²SCAN+rVV10, of the guest and of 24 of the sheet's atoms about its way.", "cell": [[14.62, 0.0, 0.0], [-7.31, 12.662, 0.0], [0.0, 0.0, 17.0]], "empty": ["Sn -0.93 1.43 -0.62", "S -0.83 3.43 1.08", "S -2.94 2.68 -1.66", "Sn 2.73 -4.71 0.12", "Sn 0.93 -1.43 0.62", "S 2.94 -2.68 1.66", "S 0.83 -3.43 -1.08", "Sn 2.96 1.70 -0.58", "S 4.48 0.63 1.28", "S 2.75 -0.53 -1.54", "Sn 0.91 4.70 -0.26", "S 2.71 3.53 1.17", "S 1.10 2.77 -1.89", "Sn 4.54 -1.55 -0.04", "S 4.50 -3.69 -1.45", "S -4.83 -2.78 1.72", "Sn -4.54 1.55 0.04", "S -2.75 0.53 1.54", "S -4.48 -0.63 -1.28", "Sn -0.91 -4.70 0.26", "S 0.95 -5.84 1.61", "Sn -2.96 -1.70 0.58", "S -1.10 -2.77 1.89", "S -2.71 -3.53 -1.17"], "landing_from_above": ["V -0.92 1.54 0.34", "Sn -0.98 0.67 -2.42", "S -0.86 3.56 1.43", "S -2.52 2.41 -1.24", "Sn 2.69 -4.62 0.07", "Sn 0.78 -1.32 0.26", "S 2.71 -2.50 1.53", "S 0.80 -3.42 -1.26", "Sn 2.98 1.64 -0.40", "S 4.53 0.62 1.34", "S 2.78 -0.52 -1.57", "Sn 0.88 4.78 0.01", "S 2.76 3.53 1.29", "S 0.74 2.35 -1.31", "Sn 4.54 -1.54 -0.03", "S 4.54 -3.66 -1.44", "S -4.73 -2.73 1.70", "Sn -4.52 1.55 0.15", "S -2.61 0.51 1.62", "S -4.47 -0.57 -1.27", "Sn -0.92 -4.70 0.15", "S 0.92 -5.77 1.54", "Sn -2.88 -1.69 0.45", "S -0.99 -2.73 1.74", "S -2.76 -3.60 -1.27"], "deepest_minimum": ["V -1.15 -0.66 1.23", "Sn -0.83 1.70 -0.04", "S -0.85 3.73 1.47", "S -2.75 2.59 -1.38", "Sn 2.75 -4.76 0.05", "Sn 1.06 -1.58 -0.04", "S 2.80 -2.60 1.47", "S 0.87 -3.68 -1.38", "Sn 2.81 1.62 -0.13", "S 4.60 0.50 1.44", "S 2.79 -0.58 -1.58", "Sn 0.93 4.77 -0.05", "S 2.73 3.74 1.44", "S 0.89 2.71 -1.58", "Sn 4.60 -1.58 -0.05", "S 4.53 -3.71 -1.48", "S -4.54 -2.62 1.27", "Sn -4.55 1.56 0.16", "S -2.91 0.59 1.88", "S -4.68 -0.43 -1.58", "Sn -0.93 -4.72 0.16", "S 0.95 -5.81 1.54", "Sn -2.89 -1.67 -0.41", "S -0.95 -2.82 1.87", "S -2.71 -3.84 -1.58"], "top_of_the_path": ["V -0.24 -1.03 1.19", "Sn -0.77 1.61 0.47", "S -0.80 3.83 1.63", "S -2.55 2.46 -1.12", "Sn 2.64 -4.74 -0.05", "Sn 0.75 -1.50 -1.41", "S 2.13 -2.17 0.93", "S 0.86 -4.04 -1.70", "Sn 2.92 1.75 -0.57", "S 4.36 0.61 1.21", "S 3.02 -0.34 -2.00", "Sn 0.94 4.77 -0.03", "S 2.75 3.55 1.29", "S 0.90 2.69 -1.57", "Sn 4.46 -1.50 -0.17", "S 4.48 -3.68 -1.46", "S -4.59 -2.66 1.53", "Sn -4.44 1.49 0.34", "S -2.71 0.50 1.97", "S -4.52 -0.48 -1.27", "Sn -0.94 -4.77 0.11", "S 0.96 -5.83 1.51", "Sn -2.70 -1.66 0.14", "S -1.05 -3.07 1.93", "S -2.74 -3.76 -1.40"]}, "notes_on_the_results": {"doubts": ["On that mesh the guest leaves a band partly filled, which at this coverage costs an energy that a lone atom wouldn't pay."]}, "run_times": ["relaxation with r²SCAN+rVV10 in our DFT code (3 atoms): 7 s on 8 vCPUs (AMD EPYC).", "starting structures, relaxed by the learned potential PET-MAD-S 1.6 (46 atoms): 40 s on 4 vCPUs (AMD EPYC).", "r²SCAN+rVV10 relaxations in our DFT code, with searches for lower electronic states, 40 runs (46 to 47 atoms): 23 to 1,138 s each on 16 vCPUs (AMD EPYC, Intel Xeon).", "a search for resting places and paths, by the learned potential PET-MAD-S 1.6 (47 atoms): 918 s on 8 vCPUs (Intel Xeon).", "r²SCAN+rVV10 climbing elastic band in our DFT code, with a search for lower electronic states at its top, 15 runs (47 atoms): 381 to 1,946 s each on 16 vCPUs (AMD EPYC, Intel Xeon).", "single points in our DFT code, with searches for lower electronic states, by r²SCAN+rVV10, rev-vdW-DF2, RPBE, 6 runs (1 to 47 atoms): 134 to 236 s each on 16 vCPUs (AMD EPYC, Intel Xeon).", "HSE06+rVV10 single point in our DFT code, started from r²SCAN+rVV10's, with searches for lower electronic states, 3 runs (47 atoms): 22 to 30 s each on one H100.", "single points in our DFT code, with searches for lower electronic states, by r²SCAN+rVV10 (46 atoms): 33 s on 16 vCPUs (AMD EPYC).", "HSE06+rVV10 single point in our DFT code, started from r²SCAN+rVV10's, with searches for lower electronic states, 2 runs (1 to 46 atoms): 15 to 19 s each on one H200.", "r²SCAN+rVV10 relaxation of the solid metal in our DFT code (1 atoms): 21 s on 8 vCPUs (AMD EPYC)."]}